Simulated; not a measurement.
{"formula": "Hf2TaNi9", "space_group": "P4/mmm", "property": "Bader charges", "method": {"name": "r²SCAN, with Bader's analysis of the density", "program": "our DFT code", "known_error": "In our tests on over 100 crystals, our DFT code's and VASP's mean charges of an element differed by 0.01 e in the median, and by about 0.3 e at most, in perchlorates, where our DFT code's match a calculation with all the electrons."}, "notes": ["Sites are numbered by element in the order of the structure's list, and are given only where an element's atoms differ by 0.05 e or more.", "A Bader charge is not an oxidation state: in a salt it's usually smaller, and in an alloy it also counts how the atoms share the space.", "Our own script averages the atoms' charges, and gives any maximum of the density on a bond between two like atoms of a non-metal or metalloid to those atoms.", "Electrons between the atoms, as in an electride, count as an atom's unless the density has a maximum there.", "The values leave out spin–orbit coupling."], "values": {"mean_charges_e": {"Hf": 1.63, "Ta": 1.35, "Ni": -0.51}, "charges_of_unlike_sites_e": {"Ni1": -0.44, "Ni2": -0.54, "Ni3": -0.55, "Ni4": -0.49}, "mean_basin_volumes_Å3": {"Hf": 11.9, "Ta": 12.6, "Ni": 12.6}}, "structure": {"cell": {"a": 3.681, "c": 11.044}, "sites": [["Hf", "2g", 0, 0, 0.3323], ["Ta", "1a", 0, 0, 0], ["Ni", "1c", 0.5, 0.5, 0], ["Ni", "2e", 0, 0.5, 0.5], ["Ni", "2h", 0.5, 0.5, 0.3301], ["Ni", "4i", 0, 0.5, 0.1612]], "relaxed_in": "r²SCAN", "starting_structure": "a calculated one from the Alexandria database"}, "ground_state": {"method": "r²SCAN", "program": "our DFT code", "energy_above_hull_meV_per_atom": 85, "magnetic_order": "none"}, "run_times": {"this_property": ["Our DFT code, r²SCAN single point with Bader charges (12 atoms, 588 k-points): 81 s on 4 vCPUs (Intel Xeon)."]}}